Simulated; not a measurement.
{"step": "Ir(cyclo[CCHCHCHCH])* → Ir* + cyclo[CCHCHCHCH]*", "face": "IrSi(011)", "about": "Part of a network of reactions for the thermal atomic layer deposition of IrSi on itself. The slab was cut from the crystal at rev-vdW-DF2's lattice (a = 5.556, b = 3.295, c = 6.265 Å), and is 7.4 Å thick, with its lowest 50% of atoms held and Si outermost. In rev-vdW-DF2 it had the lowest surface energy, by only 1 to 3%, of 38 endings of 9 low-index faces that aren't polar, each in its smallest cell, at chemical potentials midway between those of the film's equilibria with its two neighbouring solids. In rev-vdW-DF2's tests of this slab with Cl, CO and an adatom, a finer k-mesh than the energies' moved an energy of adsorption by up to 0.03 eV (1.6%), and more held layers by 0.07 eV (4.1%), where the percentages are of those energies' mean size.", "method": "Plane-wave PAW DFT in our DFT code. rev-vdW-DF2 made the structures and vibrations, from starts that learned potentials proposed, and r²SCAN+rVV10, optB88-vdW and RPBE are single points on those structures. optB88-vdW is close kin to rev-vdW-DF2, so their agreement shows little, and RPBE has no dispersion, so it binds large fragments too weakly. A star marks what is adsorbed. Each fragment is alone in its cell on a clean face, where a film that grows is crowded and rough. Energies are electronic, with no zero-point energy unless they say so. The slab is Ir48Si48, with its lowest 48 atoms held, in a cell of 1.57 nm² by 25 Å, with a dipole correction. Its k-mesh is 2×2 shifted for structures and 2×2 shifted for energies, which are extrapolated from a Gaussian smearing of 0.2 eV. Each energy had a search for lower electronic states. rev-vdW-DF2's also tested for a magnet, and the other methods have spin only where it found one. Wavenumbers are with the slab held still, so by the reduced mass the stretch of a bond to one of its atoms is too low, by up to about half where that atom is much the lighter. Reactants and products are each at their lowest found, and apart, from runs that aren't among those timed here. Atoms count as bonded within 1.22 times the sum of their covalent radii plus 0.1 Å, and hollows of different stacking aren't told apart.", "search": "The learned potential PET-MAD began 32 scans, and refined the lowest, which it also tried at 24 other places. Another learned potential climbed from 32 copies of the lowest tops. DFT tried 3 of the lowest paths, and a lower one may exist. Moves between sites and conformers are taken to be faster than the step. One calculator jumped between all these structures, which is the likely cause of any warning on its trajectory's energy.", "known_errors": ["Against 15 barriers of small molecules on Ru, Rh, Ir and NiAl, derived from measurements (three are those of functionals that match molecular beams, one of them RPBE), the mean absolute error was 0.41 eV (46% of the mean size) in rev-vdW-DF2, 0.50 (55%) in r²SCAN+rVV10, 0.35 (39%) in optB88-vdW and 0.16 (18%) in RPBE. On average rev-vdW-DF2 put the 7 from the gas 0.56 eV (77%) too low, the 5 splittings on the surface 0.29 eV (31%) too low and the 3 recombinations 0.28 eV (22%) too high. In rev-vdW-DF2, 29 differences between them of over 0.2 eV (0.87 on average) were 58% off, and 86% had the right sign. So rev-vdW-DF2 missed our pass mark (0.2 eV and 25%, with differences under 50% off and 85% right in sign). RPBE met it. Trends between faces are barely tested. No measured case had a halogen, a precursor or a large ligand, or was on Mo or a silicide.", "In all 26 whole reactions that were checked against tabulated enthalpies (of metal halides, carbonyls and RuO₄), all four methods put the way from the gaseous precursor to the film too far uphill, by a mean 1.6 to 1.9 eV a molecule (47% to 57% of the mean size). Their spread doesn't show this error, and how it's shared among the steps is unknown.", "A random 162 steps were searched again on PET-MAD alone, about three times as hard and from another seed. In rev-vdW-DF2 its top was over 0.1 eV lower (about 14% of a typical barrier) in 24, and that much higher in 11. Only 10 of the lower ones were converged saddles that lead to the products, and those were at most 0.5 eV lower.", "As a test of the program alone, VASP made r²SCAN+rVV10 single points on the same structures for 1099 steps of smaller fragments without spin. Its barriers differed from our DFT code's by a mean 0.004 eV (0.6% of their mean size), and by at most 0.03."], "outcome": "The top is a saddle that was converged on DFT's forces, with a negative curvature along its mode. DFT relaxations from its two sides gave the structures before and after it. Those could stop at 0.05 eV/Å, so either may be a shelf and no true minimum.", "top_above_the_reactants_eV": {"rev-vdW-DF2": 1.57, "r²SCAN+rVV10": 1.79, "optB88-vdW": 1.45, "RPBE": 1.66, "range": "0.34 eV, 21% of their mean size (0.34 eV without RPBE)"}, "reaction_energy_eV": {"rev-vdW-DF2": 1.16, "r²SCAN+rVV10": 1.21, "optB88-vdW": 1.08, "RPBE": 1.18, "range": "0.13 eV, 11% of their mean size (0.13 eV without RPBE)", "signs": "agree"}, "rates": {"about": "By transition-state theory, at kT/h over the highest in free energy of the top and the two sides, with no tunnelling, diffusion or count of equivalent paths. Where two fragments meet, a constant is per site, and is to be multiplied by both coverages. The adsorbate's atoms vibrate harmonically on a rigid slab, with imaginary modes and those under 50 cm⁻¹ raised to that, which understates the entropy of what is loosely bound.", "°C": [200, 300, 400], "forward": {"rev-vdW-DF2_zero_point_change_to_the_top_eV": -0.04, "rev-vdW-DF2_prefactor_over_the_top_at_300_°C_per_s": "5.3e+12", "log10_rate_constant_per_s": {"rev-vdW-DF2": [-3.7, -0.8, 1.2], "r²SCAN+rVV10": [-6.0, -2.7, -0.4], "optB88-vdW": [-2.4, 0.3, 2.1], "RPBE": [-4.6, -1.5, 0.6], "range": [3.6, 3.0, 2.5], "range_without_RPBE": [3.6, 3.0, 2.5]}}, "backward": {"rev-vdW-DF2_zero_point_change_to_the_top_eV": -0.02, "rev-vdW-DF2_prefactor_over_the_top_at_300_°C_per_s": "3.4e+12", "log10_rate_constant_per_s": {"rev-vdW-DF2": [8.3, 9.0, 9.6], "r²SCAN+rVV10": [6.6, 7.6, 8.4], "optB88-vdW": [8.8, 9.5, 9.9], "RPBE": [7.6, 8.5, 9.1], "range": [2.2, 1.9, 1.5], "range_without_RPBE": [2.2, 1.9, 1.5]}}}, "in_rev-vdW-DF2": {"apart": {"Ir(cyclo[CCHCHCHCH])*": "Ir to 4 Ir and 2 Si; C to 1 Si", "Ir*": "Ir to 4 Ir and 2 Si", "cyclo[CCHCHCHCH]*": "C to 1 Ir and 1 Si; C to 1 Si"}, "along_the_path": {"before": {"eV_against_the_top_on_the_structures_mesh": -0.21, "parting_Ir1–C2_Å": 2.23, "bonded": "Ir to 4 Ir and 2 Si; C to 1 Ir; C to 1 Si"}, "top": {"eV_against_the_top_on_the_structures_mesh": 0.0, "parting_Ir1–C2_Å": 2.97, "bonded": "Ir to 4 Ir and 2 Si; C to 1 Ir and 1 Si; C to 1 Si"}, "after": {"eV_against_the_top_on_the_structures_mesh": 0.0, "parting_Ir1–C2_Å": 3.12, "bonded": "Ir to 4 Ir and 2 Si; C to 1 Ir and 1 Si; C to 1 Si"}}, "at_the_top": {"bonds_to_the_slab_Å": {"Ir1–Si(s)": [2.25, 2.34], "Ir1–Ir(s)": [2.61, 2.67, 2.73, 2.83], "C2–Ir(s)": [2.09], "C2–Si(s)": [2.28], "C9–Si(s)": [1.99]}, "own_bonds_Å": {"C2–C3": 1.42, "C3–C5": 1.43, "C5–C7": 1.37, "C2–C9": 1.52, "C7–C9": 1.45}, "bader_charge_e": -1.55, "bader_charges_e": {"Ir1": -0.84, "C2": -0.26, "C3": -0.07, "C5": -0.03, "C7": -0.03, "C9": -0.5}, "work_function_eV": {"clean": 4.95, "with_it": 4.63}, "d_band_centre_of_the_bonded_atoms_when_clean_eV": -2.11, "largest_move_of_a_slab_atom_Å": 0.57, "wavenumbers_cm-1": "51 111 120 135 156 157 187 260 336 553 597 724 761 791 808 828 902 936 1021 1045 1087 1156 1223 1306 1366 1480 3057 3110 3124 3134", "structure_Å": "Ir1 0.00 0.00 0.68; C2 2.23 1.88 1.25; C3 2.09 3.18 1.79; H4 1.33 3.90 1.50; C5 2.98 3.37 2.89; H6 3.03 4.28 3.49; C7 3.76 2.25 3.04; H8 4.53 2.08 3.79; C9 3.41 1.29 2.01; H10 3.47 0.22 2.21; Si(s) -0.23 0.15 -1.65; Ir(s) 1.83 1.33 -0.73; Ir(s) -2.48 -0.23 -0.66; Ir(s) -0.53 -2.20 -0.61; Ir(s) -0.80 2.34 -0.49; Si(s) 1.84 -1.27 0.40; Si(s) 4.22 1.50 0.20"}}, "doubts": ["Some of these results are doubtful; see the notes after them."], "notes_on_the_results": {"doubts": ["On a rigid slab the saddle has no imaginary mode, so its lowest one is left out of the rates."]}, "run_times": ["a search for a fragment's poses with the learned potential PET-MAD (106 atoms): 615 s on 16 vCPUs (AMD EPYC).", "a search for a step's saddles with the learned potential PET-MAD (106 atoms): 2,095 s on 16 vCPUs (AMD EPYC).", "rev-vdW-DF2 search for a saddle and its ends in our DFT code, with the learned potential PET-MAD choosing the steps, 2 runs (106 atoms): 521 to 2,746 s each on 16 vCPUs (AMD EPYC, Intel Xeon).", "rev-vdW-DF2 relaxation of a slab in our DFT code (96 atoms): 55 s on 16 vCPUs (AMD EPYC).", "rev-vdW-DF2 single point on a slab in our DFT code, with a search for lower electronic states, 3 runs (96 to 106 atoms): 29 to 295 s each on 16 vCPUs (AMD EPYC).", "r²SCAN+rVV10 single point on a slab in our DFT code, with a search for lower electronic states, 2 runs (96 to 106 atoms): 116 to 178 s each on 16 vCPUs (AMD EPYC).", "optB88-vdW single point on a slab in our DFT code, with a search for lower electronic states, 2 runs (96 to 106 atoms): 31 to 60 s each on 16 vCPUs (AMD EPYC).", "RPBE single point on a slab in our DFT code, with a search for lower electronic states, 2 runs (96 to 106 atoms): 21 to 31 s each on 16 vCPUs (AMD EPYC).", "searches for saddles and their ends with a learned potential, and not DFT (106 atoms): 11 s on one shared H100.", "rev-vdW-DF2 force constants of an adsorbate by finite differences in our DFT code, 2 runs (106 atoms): 542 to 722 s each on 16 vCPUs (AMD EPYC)."]}